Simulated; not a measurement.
{"formula": "KLaTiO4", "space_group": "P4/nmm", "property": "electric field gradients and quadrupole couplings", "method": {"name": "r²SCAN", "program": "dft", "known_error": "In our tests on 74 crystals, 83 quadrupole couplings of various elements lay typically 10% from the measured ones, and within 25% four times in five, though small ones can be far off."}, "notes": ["The gradients are for atoms at rest. Vzz is the tensor's principal value of largest size. A coupling is the size of eQVzz/h, for the isotope's tabulated quadrupole moment Q (Stone, IAEA, INDC(NDS)-0833, 2021). A site's number counts its element's sites in the structure's order.", "The remaining notes are on the crystal's structure and ground state.", "The gap in r²SCAN is typically 20 to 30% too narrow, by our tests."], "values": {"sites": {"K": {"Vzz_1e21_V_per_m2": 1.44, "asymmetry": 0.0, "isotope": "39K", "quadrupole_coupling_size_MHz": 2.1, "highest_NQR_line_MHz": 1.05}, "La": {"Vzz_1e21_V_per_m2": -15.3, "asymmetry": 0.0, "Vzz_axis": "along c (towards a neighbouring O)", "isotope": "139La", "quadrupole_coupling_size_MHz": 76.2, "highest_NQR_line_MHz": 16.3}, "Ti": {"Vzz_1e21_V_per_m2": 1.19, "asymmetry": 0.0, "isotope": "49Ti", "quadrupole_coupling_size_MHz": 7.11, "highest_NQR_line_MHz": 1.52}, "O1": {"Vzz_1e21_V_per_m2": -2.03, "asymmetry": 0.0, "isotope": "17O", "quadrupole_coupling_size_MHz": 1.25, "highest_NQR_line_MHz": 0.376}, "O2": {"Vzz_1e21_V_per_m2": -0.72, "asymmetry": 0.0, "isotope": "17O", "quadrupole_coupling_size_MHz": 0.447, "highest_NQR_line_MHz": 0.134}, "O3": {"Vzz_1e21_V_per_m2": 2.27, "asymmetry": 0.1, "isotope": "17O", "quadrupole_coupling_size_MHz": 1.4, "highest_NQR_line_MHz": 0.421}}}, "structure": {"origin_choice": 2, "cell": {"a": 3.834, "c": 13.51}, "sites": [["K", "2c", 0.25, 0.25, 0.0928], ["La", "2c", 0.25, 0.25, 0.3947], ["Ti", "2c", 0.25, 0.25, 0.7592], ["O", "2c", 0.25, 0.25, 0.5688], ["O", "2c", 0.25, 0.25, 0.888], ["O", "4f", 0.75, 0.25, 0.2718]], "relaxed_in": "r²SCAN", "starting_structure": "a measured one from the Crystallography Open Database"}, "ground_state": {"method": "r²SCAN", "program": "dft", "energy_above_hull_meV_per_atom": 0, "magnetic_order": "none"}, "run_times": {"this_property": ["r²SCAN single point with electric field gradients (14 atoms, 196 k-points): 13 s on 4 vCPUs (AMD EPYC)."]}}